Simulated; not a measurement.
{"formula": "SrPb2O2Se", "space_group": "P2_1/m", "property": "phonon spectrum", "method": {"name": "harmonic phonons by finite displacements in r²SCAN", "program": "The DFT code for the forces and phonopy 4.13 for the interpolation, with our own scripts for the force constants and sums", "known_error": "In our tests of r²SCAN on insulators without moments, the highest optical frequency at Γ, without any longitudinal shift, was typically 1.3% from the measured one (91 crystals) and the entropy at 298 K 1.2% (62), with nine in ten within about 6 and 4%, but one soft polar mode was 30% too low."}, "notes": ["The force constants are from frozen waves at 8 distinct wavevectors, on a superlattice that is at least 12 Å across.", "The LO–TO splitting is from Born charges and ε∞ found by perturbation theory with r²SCAN.", "The optical frequencies at Γ are without the shift of the longitudinal modes.", "The sums over the modes are given whether or not the crystal survives to each temperature, and leave out anharmonicity and thermal expansion.", "An instability between the calculated wavevectors could be missed, as could a weak one to a uniform strain.", "The Debye temperature is that of a Debye spectrum with the same mean frequency, and can lie far from the usual one, which rests on the sound waves.", "The dispersion's lines are in the reciprocal axes of the conventional cell, and run from Γ up to the wave that doubles the primitive cell. A point with * is interpolated, which is least sure for the lowest branches, and can make a real mode imaginary. At ζ = 0 the longitudinal modes have their shift for that direction.", "Wavevectors q are in the reciprocal axes of the conventional cell.", "The vibrations are calculated without spin–orbit coupling, which can shift them with such heavy atoms.", "The remaining notes are on the crystal's structure and ground state.", "The gap in r²SCAN is typically 20 to 30% too narrow, by our tests.", "With spin–orbit coupling a gap in r²SCAN is usually too narrow, so it needn't be nearer the real one than the gap without."], "values": {"has_imaginary_modes": false, "highest_frequency_cm-1": 546, "optical_frequencies_at_gamma_cm-1": [47, 57, 58, 60, 62, 62, 70, 71, 84, 86, 91, 93, 94, 97, 116, 129, 143, 145, 149, 153, 169, 235, 239, 309, 326, 340, 359, 379, 397, 400, 439, 507, 522], "highest_longitudinal_frequency_at_gamma_cm-1": 546, "frequencies_at_zone_boundary_cm-1": {"q = (1/2, 0, 0)": [17, 28, 44, 49, 50, 50, 58, 59, 62, 68, 73, 87, 87, 90, 92, 95, 98, 121, 131, 143, 147, 154, 159, 168, 234, 239, 313, 327, 350, 379, 380, 394, 405, 440, 520, 530], "q = (0, 0, 1/2)": [25, 29, 35, 40, 49, 50, 52, 61, 68, 74, 81, 82, 90, 90, 104, 104, 110, 119, 130, 143, 145, 149, 158, 176, 236, 238, 299, 328, 347, 377, 392, 404, 413, 444, 505, 512], "q = (1/2, 0, 1/2)": [27, 31, 34, 40, 53, 54, 61, 66, 67, 74, 78, 86, 87, 87, 102, 102, 112, 120, 128, 139, 143, 147, 165, 169, 235, 238, 308, 327, 350, 378, 391, 397, 403, 446, 510, 525], "q = (0, 1/2, 0)": [33, 33, 42, 42, 55, 55, 63, 63, 68, 68, 78, 78, 90, 90, 94, 94, 102, 102, 143, 143, 147, 147, 158, 158, 271, 271, 298, 298, 351, 351, 414, 414, 460, 460, 516, 516], "q = (1/2, 1/2, 1/2)": [34, 34, 48, 48, 55, 55, 66, 66, 70, 70, 77, 77, 87, 87, 90, 90, 113, 113, 141, 141, 151, 151, 157, 157, 275, 275, 293, 293, 348, 348, 420, 420, 468, 468, 475, 475], "q = (0, 1/2, 1/2)": [35, 35, 43, 43, 51, 51, 66, 66, 70, 70, 82, 82, 84, 84, 92, 92, 118, 118, 143, 143, 150, 150, 154, 154, 275, 275, 293, 293, 349, 349, 420, 420, 469, 469, 487, 487], "q = (1/2, 1/2, 0)": [40, 40, 44, 44, 53, 53, 57, 57, 71, 71, 78, 78, 88, 88, 90, 90, 98, 98, 145, 145, 153, 153, 156, 156, 271, 271, 299, 299, 351, 351, 414, 414, 467, 467, 489, 489]}, "dispersion_cm-1": {"(ζ, 0, 0)": {"ζ = 0": [0, 0, 0, 47, 57, 58, 60, 62, 62, 70, 72, 84, 86, 91, 93, 94, 99, 117, 129, 143, 149, 153, 166, 176, 235, 239, 309, 326, 350, 379, 390, 397, 400, 439, 507, 545], "ζ = 1/4*": [10, 18, 33, 47, 53, 55, 58, 60, 63, 68, 73, 86, 87, 91, 91, 96, 97, 119, 130, 143, 148, 154, 162, 172, 235, 239, 311, 327, 350, 379, 385, 395, 403, 440, 512, 539], "ζ = 1/2": [17, 28, 44, 49, 50, 50, 58, 59, 62, 68, 73, 87, 87, 90, 92, 95, 98, 121, 131, 143, 147, 154, 159, 168, 234, 239, 313, 327, 350, 379, 380, 394, 405, 440, 520, 530]}, "(0, ζ, 0)": {"ζ = 0": [0, 0, 0, 47, 57, 58, 62, 62, 70, 71, 76, 84, 87, 91, 93, 95, 97, 116, 129, 143, 145, 149, 153, 169, 235, 251, 309, 326, 340, 359, 379, 397, 439, 507, 510, 522], "ζ = 1/4*": [19, 24, 39, 45, 53, 58, 60, 64, 66, 73, 77, 80, 87, 90, 93, 96, 97, 111, 137, 140, 148, 150, 152, 165, 247, 265, 296, 326, 338, 357, 392, 418, 432, 494, 512, 520], "ζ = 1/2": [33, 33, 42, 42, 55, 55, 63, 63, 68, 68, 78, 78, 90, 90, 94, 94, 102, 102, 143, 143, 147, 147, 158, 158, 271, 271, 298, 298, 351, 351, 414, 414, 460, 460, 516, 516]}, "(0, 0, ζ)": {"ζ = 0": [0, 0, 0, 47, 57, 58, 60, 62, 62, 70, 84, 86, 86, 91, 93, 94, 103, 116, 129, 143, 149, 151, 153, 182, 235, 239, 309, 326, 342, 379, 397, 400, 412, 439, 507, 522], "ζ = 1/4*": [15, 21, 28, 46, 49, 54, 56, 58, 67, 75, 82, 85, 88, 89, 99, 101, 106, 117, 129, 143, 148, 149, 156, 179, 236, 239, 304, 327, 345, 378, 394, 403, 412, 442, 506, 517], "ζ = 1/2": [25, 29, 35, 40, 49, 50, 52, 61, 68, 74, 81, 82, 90, 90, 104, 104, 110, 119, 130, 143, 145, 149, 158, 176, 236, 238, 299, 328, 347, 377, 392, 404, 413, 444, 505, 512]}}, "density_of_states": {"bin_width_cm-1": 40, "percent_of_modes": [7, 24, 19, 14, 3, 1, 4, 4, 6, 4, 6, 3, 5, 1]}, "mean_frequency_cm-1": 186, "mean_frequency_by_element_cm-1": {"Sr": 122, "Pb": 87, "O": 365, "Se": 93}, "debye_temperature_of_the_mean_frequency_K": 357, "widest_gap_cm-1": 50, "branch_groups": [{"branches": 24, "range_cm-1": [0, 184], "kinetic_energy_percent": {"Pb": 48, "Se": 25, "Sr": 24}}, {"branches": 12, "range_cm-1": [234, 546], "kinetic_energy_percent": {"O": 95}}], "zero_point_energy_meV_per_atom": 34.6, "vibrational_free_energy_meV_per_atom": {"50 K": 33, "100 K": 27, "200 K": 4, "298 K": -30, "600 K": -176, "1000 K": -427}, "vibrational_entropy_J_per_K_mol_atoms": {"50 K": 7.1, "100 K": 16.0, "200 K": 28.7, "298 K": 37.3, "600 K": 53.8, "1000 K": 66.4}, "isochoric_heat_capacity_J_per_K_mol_atoms": {"50 K": 10.1, "100 K": 15.6, "200 K": 20.6, "298 K": 22.6, "600 K": 24.3, "1000 K": 24.7}, "isochoric_specific_heat_at_298_K_J_per_g_K": 0.221, "mean_on_site_force_constant_N_per_m": {"Sr": 90, "Pb": 149, "O": 136, "Se": 50}, "rms_displacement_along_one_axis_at_298_K_Å": {"Sr": 0.112, "Pb": 0.115, "O": 0.114, "Se": 0.152}, "rms_displacement_along_one_axis_at_0_K_Å": {"Sr": 0.044, "Pb": 0.037, "O": 0.06, "Se": 0.054}, "rms_displacement_by_axis_at_298_K_Å": {"Sr": {"a": 0.114, "b": 0.113, "c": 0.11}, "Pb": {"a": 0.113, "b": 0.1, "c": 0.134}, "O": {"a": 0.125, "b": 0.095, "c": 0.122}, "Se": {"a": 0.13, "b": 0.173, "c": 0.162}}}, "structure": {"cell": {"a": 7.047, "b": 6.002, "c": 7.067, "beta": 109.11}, "sites": [["Sr", "2e", 0.1679, 0.25, 0.4565], ["Pb", "2e", 0.0772, 0.25, 0.9215], ["Pb", "2e", 0.6306, 0.25, 0.1487], ["O", "4f", 0.1304, 0.5039, 0.7206], ["Se", "2e", 0.6571, 0.25, 0.7298]], "relaxed_in": "r²SCAN", "starting_structure": "a calculated one from the Alexandria database"}, "ground_state": {"method": "r²SCAN", "program": "dft", "energy_above_hull_meV_per_atom": 0, "magnetic_order": "none"}, "notes_on_the_results": {"notes": ["The zone's boundary is listed only where a wave doubles the cell. The softest mode there has 75% of its kinetic energy on Pb and 12% on Sr, and moves the atoms mostly along c. Pb moves furthest."]}, "run_times": {"this_property": ["r²SCAN single point (12 atoms, 128 k-points): 42 s on 4 vCPUs (Intel Xeon).", "r²SCAN single point, 91 runs: from 8 s (12 atoms, 128 k-points) to 78 s (24 atoms, 64 k-points) on 16 vCPUs, summing to 53 min.", "r²SCAN DFPT permittivity and Born charges with their ground state (12 atoms, 60 k-points, 144-point k-mesh for the density and further k-points of its own for the field's response): 85 s on 16 vCPUs (Intel Xeon).", "phonopy, phonon spectrum and thermal properties from given force constants (12 atoms): 3 s on 4 vCPUs (AMD EPYC).", "phonopy, phonon density of states from given force constants (12 atoms): 2 s on 4 vCPUs (AMD EPYC).", "phonopy, phonon dispersion from given force constants (12 atoms): 1 s on 4 vCPUs (AMD EPYC).", "Together these used 15 vCPU-hours."]}}